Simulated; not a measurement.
{"formula": "Ba2BrF3", "space_group": "P-3m1", "property": "relaxed structure and formation energy", "method": {"name": "r²SCAN", "program": "dft", "known_error": "On oxides and halides in our tests, it missed measured formation enthalpies by 0.07 eV per atom and volumes by 1% on average. Its competing phases and elements may have used any of our builds. Put on one zero, their energies agreed within 0.13 meV per atom in nine of ten, but about one magnetic run in fifty ended in another state."}, "notes": ["A learned potential took the relaxation's first steps, and DFT finished it. No distortion of lower symmetry was looked for, except any that an order of spins or orbitals brings, so the crystal may be unstable against one.", "The hull is built from a list of measured and predicted phases of these elements, in the same method. Most of those were relaxed by a learned potential and then loosely by DFT, which in a few left the potential's cell as it was.", "A label such as F1 counts that element's sites, in the structure's order.", "The formation energy is relative to bcc Ba, solid Br₂ and F₂ molecules.", "Our list of phases has no other structure of this formula, so none was compared.", "The gap of a halide in r²SCAN is typically 25 to 35% too narrow, by our tests."], "structure": {"cell": {"a": 4.457, "c": 7.668}, "sites": [["Ba", "2d", "1/3", "2/3", 0.3073], ["Br", "1a", 0, 0, 0], ["F", "1b", 0, 0, 0.5], ["F", "2d", "1/3", "2/3", 0.658]], "relaxed_in": "r²SCAN", "before_relaxation": {"source": "a calculated one from the Alexandria database", "space_group": "P-3m1", "cell": {"a": 4.518, "c": 7.787}, "sites": [["Ba", "2d", "1/3", "2/3", 0.3069], ["Br", "1a", 0, 0, 0], ["F", "1b", 0, 0, 0.5], ["F", "2d", "1/3", "2/3", 0.6581]]}}, "values": {"formation_energy_eV_per_atom": -3.779, "energy_above_hull_meV_per_atom": 33, "cohesive_energy_eV_per_atom": 5.12, "band_gap_eV": 6.1, "gap_is_direct": true, "least_direct_gap_eV": 6.1, "density_g_per_cm3": 5.18, "volume_Å3_per_atom": 21.99, "magnetic_order": "none", "dimensions_of_bonding": 3, "is_polar": false, "nearest_neighbours_Å": {"Ba–F": 2.59, "F–F": 2.84, "Ba–Br": 3.49}, "neighbours": {"Ba": "7 F (3 at 2.59, 1 at 2.69 and 3 at 2.97 Å) and 3 Br at 3.49 Å", "Br": "6 Ba at 3.49 Å", "F1": "6 F at 2.84 Å and 6 Ba at 2.97 Å", "F2": "4 Ba (3 at 2.59 and 1 at 2.69 Å)"}, "shortest_distances_of_other_pairs_Å": {"Ba–Ba": 3.92}, "lowest_mixture_of_other_formulas": [{"formula": "BaF2", "space_group": "Fm-3m", "share_of_atoms": 0.5, "formation_energy_eV_per_atom": -4.183, "structure_is_from": "the Materials Project"}, {"formula": "BaBrF", "space_group": "P4/nmm", "share_of_atoms": 0.5, "formation_energy_eV_per_atom": -3.441, "structure_is_from": "the Materials Project"}], "energy_above_that_mixture_meV_per_atom": 33}, "notes_on_the_results": {"notes": ["Through its 3 Br and 7 F, Ba shares faces with 9 Ba, edges with 3 Ba, and corners with 6 Ba.", "No moments survive from a start with parallel spins.", "The band gap is direct, at Γ."]}, "run_times": {"relaxation_and_ground_state": ["The learned potential PET-MAD, first guess at the structure, which DFT may not use (6 atoms): 21 s on 4 vCPUs (Intel Xeon).", "r²SCAN single point, 2 runs (6 atoms): 5 s (75 k-points, spin-polarised) and 6 s (375 k-points) on 4 vCPUs (Intel Xeon).", "r²SCAN relaxation (6 atoms, 75 k-points, 5 steps): 6 s on 4 vCPUs (Intel Xeon).", "r²SCAN single point with band energies, 2 runs (6 atoms, 75 k-points): 4 s (bands at 7 k-points) and 7 s (bands at 68 k-points) on 4 vCPUs (Intel Xeon).", "Together these used 3.3 vCPU-minutes."]}}